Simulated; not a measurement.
{"material": "amorphous SiO₂/largely crystalline HfO₂ with an oxide layer of 75% P and 25% Ga", "family": "dipole layers between amorphous silica and largely crystalline hafnia", "design": {"dopant": "P", "codopant": "Ga", "share": 25}, "added_cations_1e14_per_cm2": {"Ga": 1.81, "P": 5.44}, "method": "Learned potentials made this structure. NEP89 quenched the two films, and PET-MAD relaxed them, and then, with every mass set to 25 u, melted the middle of the stack at 5000 K, held it at 3200 K for 4.5 ps, cooled it to 1400 K in 9 ps and then to 100 K, and relaxed it. r²SCAN at 500 eV (PAW, Γ point, dipole correction) then relaxed it for up to 12 steps, towards 0.12 eV/Å. Atoms tagged 0 stayed where the potentials put them, and those tagged 2 moved as one body. The undoped stacks' and crystalline oxides' values were calculated beforehand in the DFT code, with the same PAW files. A threshold shift is the vacuum step of a blank, which is the same stack with a layer of HfO₂, less this stack's. In trials with P alone, no chain of bonds joined the silica to the hafnia in 3 of 16 cells. The shift of such a cell is that of two separate faces with the oxide between them, and not of a bonded gate stack.", "check_against_measurements": "This method missed its check: for six elements, differences between mean shifts were 0.32 V off, where 0.25 was allowed and predicting no change gives 0.44. That supports a large change's direction, and not its size. The other quantities are unchecked. No measured shift was compared for Ga. No measured shift was compared for P.", "limits": "There is no silicon channel, gate metal or fixed charge, and the layer was put at the interface by hand. The potentials have no explicit long-range electrostatics. PET-MAD's energies favour large dipoles more than r²SCAN's do, so it probably exaggerates differences between layers. The slab's free faces can set its gap. The melt's height is fixed by an assumed volume for each oxide, which the added thickness mostly repeats.", "note": "This is one small glass. Its step scatters from glass to glass by 0.6 to 1.2 V, depending on the layer, so only the mean of many is a prediction. A state's shares are as the DFT code divides it among the atoms, and another division would give other shares.", "zero_of_the_shifts": "The blank only adds HfO₂ to HfO₂, which should shift nothing, yet its vacuum step lies 0.26 ± 0.05 V from that of the stack with no layer, for an unknown cause. So the zero of these shifts is unsure by about that much, and those from the blank were mostly more negative than the measured ones.", "threshold_shift_of_all_cells_V": {"mean": -0.287, "standard_error": 0.1, "cells": 124, "mean_from_the_stack_with_no_layer": -0.021}, "r2SCAN": {"vacuum_step_hafnia_less_silica_eV": -0.691, "slab_gap_eV": 2.86, "highest_filled_state_shares": {"O": 0.94, "Si": 0.0, "Hf": 0.05, "P": 0.0, "Ga": 0.01}, "lowest_empty_state_shares": {"O": 0.44, "Si": 0.05, "Hf": 0.0, "P": 0.01, "Ga": 0.49}, "threshold_shift_V": -1.1, "largest_force_left_eV_per_angstrom": 0.171, "dopants": {"Ga": {"effective_coordination_number": 3.88, "oxygen_bond_angstrom": 1.846, "share_of_its_oxygens_on_Si": 0.25, "share_of_its_oxygens_on_Hf": 0.38}, "P": {"effective_coordination_number": 3.96, "oxygen_bond_angstrom": 1.537, "share_of_its_oxygens_on_Si": 0.12, "share_of_its_oxygens_on_Hf": 0.75}}, "Si_O_Si_bridges": 45, "oxygens_on_one_Si": 6, "O_O_bonds": 0}, "structure_from_the_learned_potentials": {"cell_angstrom": [10.5, 10.5, 30.0], "elements": "O O Si O Si O Si O O O O Si O Si O O Si O O O O O O Si O O O O Si O O O Si Si Si O O Si O O Si O Si O O Si Si O O Si O Si Si O Si Si O O O O O O O O O O O Si O O Si Si Hf O O Hf O Hf Hf O O O O O O Hf O Hf O O O O O Hf Hf O Hf Hf O O Hf Hf O O Hf Hf Hf O O Hf O Hf O O O O O O Hf Hf O O O Hf O Hf O O O O O O O O O O O O Hf O O O Hf Hf P Ga O O O O O P O P O O O O O O O Ga P P O O O P O O", "tags": "11100011000100101010111111001111011110100100110001010000101110011011010122222211221222221121222212211121121121211122221212121121112111112112112111111111111111111111111111", "positions_angstrom": [[7.043, 2.735, 10.457], [2.712, 5.53, 10.038], [1.618, 5.188, 11.265], [10.055, 2.446, 9.042], [4.059, 4.326, 6.092], [10.076, 6.903, 7.884], [3.569, 5.431, 13.547], [8.061, 1.284, 12.41], [9.13, 8.247, 6.005], [6.52, 6.773, 7.847], [8.006, 0.011, 5.937], [5.562, 9.113, 11.161], [5.602, 4.932, 6.026], [1.937, 6.441, 5.784], [1.219, 7.82, 9.766], [5.473, 0.71, 6.674], [6.601, 5.261, 12.324], [7.048, 4.171, 8.079], [7.882, 6.302, 12.544], [9.766, 10.467, 7.79], [9.167, 0.325, 10.244], [5.382, 8.273, 9.782], [4.399, 9.832, 11.99], [2.786, 1.49, 9.464], [4.828, 3.812, 9.587], [0.764, 6.338, 11.999], [3.003, 5.303, 5.246], [2.064, 6.485, 7.409], [8.207, 10.475, 11.461], [7.087, 3.801, 12.843], [2.384, 3.095, 9.512], [4.856, 7.01, 16.779], [3.913, 1.186, 6.518], [7.775, 7.704, 11.734], [6.432, 3.994, 9.62], [4.029, 1.22, 10.414], [3.472, 2.394, 16.204], [9.46, 9.825, 6.3], [6.539, 5.252, 10.679], [7.665, 1.368, 8.132], [1.809, 9.397, 6.041], [7.907, 7.671, 10.076], [6.841, 5.403, 7.023], [6.835, 9.361, 8.05], [8.757, 9.012, 12.123], [0.61, 2.57, 10.369], [6.793, 7.977, 8.906], [0.389, 10.054, 5.516], [3.007, 0.001, 5.809], [4.174, 0.946, 12.007], [3.948, 2.685, 5.8], [3.384, 4.358, 9.148], [1.074, 7.456, 8.244], [0.328, 6.162, 5.479], [9.141, 1.09, 8.806], [9.542, 6.713, 6.357], [2.903, 1.353, 12.875], [3.537, 4.511, 7.573], [5.461, 1.796, 12.48], [6.723, 10.225, 10.86], [0.523, 4.212, 10.606], [3.166, 1.264, 7.964], [1.465, 8.93, 7.604], [0.581, 2.294, 12.027], [5.129, 5.573, 13.037], [2.218, 7.992, 5.279], [0.554, 0.539, 13.942], [6.907, 2.389, 12.064], [8.254, 5.712, 6.244], [1.375, 1.04, 10.057], [6.946, 0.243, 7.18], [1.385, 1.745, 13.328], [9.883, 8.736, 24.317], [2.88, 2.238, 22.748], [8.129, 4.642, 24.743], [8.132, 0.828, 23.228], [9.878, 2.24, 22.745], [4.63, 0.828, 23.231], [3.969, 8.874, 16.564], [7.893, 10.382, 14.857], [2.88, 7.486, 22.732], [1.131, 9.88, 24.749], [8.162, 8.182, 20.122], [8.134, 9.884, 24.749], [9.882, 4.959, 22.929], [6.382, 8.737, 24.321], [6.38, 10.213, 22.939], [1.133, 6.074, 23.211], [2.972, 2.174, 19.221], [6.527, 10.156, 19.846], [4.628, 9.884, 24.754], [1.157, 6.572, 21.136], [9.886, 7.486, 22.729], [2.882, 3.492, 24.33], [6.381, 3.495, 24.325], [8.129, 2.198, 24.7], [2.87, 0.229, 19.849], [9.88, 3.492, 24.327], [9.883, 10.213, 22.933], [2.211, 8.716, 19.466], [6.38, 1.651, 20.385], [1.187, 4.481, 18.866], [4.633, 2.196, 24.705], [2.951, 4.961, 19.906], [5.997, 8.528, 20.786], [1.132, 0.827, 23.227], [9.892, 2.088, 20.587], [0.951, 3.526, 20.688], [1.131, 7.438, 24.687], [9.714, 6.857, 20.467], [1.132, 4.636, 24.745], [3.174, 3.179, 20.85], [5.181, 7.753, 19.016], [1.875, 6.57, 18.515], [6.381, 4.96, 22.923], [8.134, 7.444, 24.682], [6.377, 2.239, 22.744], [2.883, 4.956, 22.931], [3.069, 7.04, 20.528], [8.132, 6.077, 23.209], [4.022, 10.41, 17.816], [4.633, 4.641, 24.745], [7.874, 3.264, 20.205], [2.881, 8.735, 24.319], [4.098, 8.989, 20.893], [8.365, 9.234, 18.388], [1.127, 2.193, 24.702], [4.9, 6.333, 21.126], [0.084, 2.574, 18.496], [5.906, 1.325, 15.734], [6.383, 7.489, 22.73], [5.16, 3.559, 20.847], [1.162, 0.847, 21.001], [7.204, 10.442, 17.275], [8.257, 1.006, 21.195], [5.837, 2.18, 18.587], [4.635, 7.443, 24.682], [8.051, 5.898, 21.153], [6.591, 4.779, 20.314], [2.881, 10.211, 22.936], [10.005, 5.42, 19.159], [4.404, 1.093, 21.077], [4.632, 6.075, 23.21], [9.88, 9.966, 15.194], [2.104, 8.3, 13.978], [0.925, 8.008, 11.445], [3.067, 9.168, 14.778], [3.458, 4.548, 14.921], [1.402, 0.391, 18.237], [7.216, 7.628, 17.565], [2.037, 8.868, 12.528], [2.554, 3.47, 15.672], [2.671, 4.669, 12.43], [5.916, 6.935, 17.91], [6.178, 5.518, 18.45], [10.239, 1.045, 16.477], [2.84, 6.886, 13.913], [5.684, 9.372, 15.611], [1.763, 4.147, 16.774], [6.269, 8.091, 12.192], [1.869, 8.51, 17.005], [4.781, 1.599, 17.282], [1.37, 8.012, 18.342], [6.697, 0.018, 15.839], [1.619, 2.888, 14.552], [9.501, 0.518, 18.906], [0.686, 8.287, 14.519], [0.114, 1.107, 17.953], [10.418, 8.144, 18.847], [9.44, 8.96, 16.747]]}, "structure_after_r2SCAN": {"cell_angstrom": [10.5, 10.5, 30.0], "elements": "O O Si O Si O Si O O O O Si O Si O O Si O O O O O O Si O O O O Si O O O Si Si Si O O Si O O Si O Si O O Si Si O O Si O Si Si O Si Si O O O O O O O O O O O Si O O Si Si Hf O O Hf O Hf Hf O O O O O O Hf O Hf O O O O O Hf Hf O Hf Hf O O Hf Hf O O Hf Hf Hf O O Hf O Hf O O O O O O Hf Hf O O O Hf O Hf O O O O O O O O O O O O Hf O O O Hf Hf P Ga O O O O O P O P O O O O O O O Ga P P O O O P O O", "tags": "11100011000100101010111111001111011110100100110001010000101110011011010122222211221222221121222212211121121121211122221212121121112111112112112111111111111111111111111111", "positions_angstrom": [[7.09, 2.671, 10.436], [2.723, 5.562, 10.036], [1.728, 5.006, 11.266], [10.055, 2.446, 9.042], [4.059, 4.326, 6.092], [10.076, 6.903, 7.884], [3.806, 5.011, 13.485], [8.099, 1.186, 12.423], [9.13, 8.247, 6.005], [6.52, 6.773, 7.847], [8.006, 0.011, 5.937], [5.641, 9.068, 11.165], [5.602, 4.932, 6.026], [1.937, 6.441, 5.784], [1.122, 7.87, 9.764], [5.473, 0.71, 6.674], [6.839, 5.162, 12.323], [7.048, 4.171, 8.079], [8.025, 6.289, 12.567], [9.766, 10.467, 7.79], [9.229, 0.341, 10.246], [5.392, 8.246, 9.786], [4.549, 9.861, 12.0], [2.883, 1.564, 9.471], [4.941, 3.994, 9.639], [0.864, 6.138, 12.008], [3.003, 5.303, 5.246], [2.064, 6.485, 7.409], [8.288, 10.401, 11.459], [7.354, 3.713, 12.824], [2.6, 3.14, 9.534], [5.446, 6.249, 16.387], [3.913, 1.186, 6.518], [7.849, 7.657, 11.709], [6.544, 3.986, 9.637], [4.182, 1.173, 10.309], [3.782, 1.757, 15.955], [9.46, 9.825, 6.3], [6.83, 5.203, 10.683], [7.665, 1.368, 8.132], [1.809, 9.397, 6.041], [7.928, 7.648, 10.045], [6.841, 5.403, 7.023], [6.835, 9.361, 8.05], [8.834, 8.949, 12.09], [0.513, 2.431, 10.445], [6.793, 7.977, 8.906], [0.389, 10.054, 5.516], [3.007, 0.001, 5.809], [4.297, 0.949, 11.911], [3.948, 2.685, 5.8], [3.483, 4.42, 9.159], [1.074, 7.456, 8.244], [0.328, 6.162, 5.479], [9.141, 1.09, 8.806], [9.542, 6.713, 6.357], [2.928, 1.308, 12.615], [3.537, 4.511, 7.573], [5.517, 1.856, 12.451], [6.821, 10.147, 10.822], [0.616, 4.051, 10.619], [3.166, 1.264, 7.964], [1.465, 8.93, 7.604], [0.435, 2.132, 12.075], [5.321, 5.325, 12.959], [2.218, 7.992, 5.279], [0.742, 0.076, 13.595], [7.013, 2.333, 12.054], [8.254, 5.712, 6.244], [1.467, 1.099, 10.062], [6.946, 0.243, 7.18], [1.42, 1.453, 13.193], [10.519, 7.782, 23.985], [3.515, 1.284, 22.416], [8.764, 3.688, 24.412], [8.768, -0.126, 22.896], [10.513, 1.287, 22.413], [5.266, -0.126, 22.9], [4.538, 8.164, 16.347], [8.262, 10.022, 14.703], [3.516, 6.532, 22.4], [1.767, 8.926, 24.417], [8.755, 7.411, 19.896], [8.77, 8.931, 24.418], [10.517, 4.005, 22.597], [7.018, 7.783, 23.989], [7.016, 9.259, 22.607], [1.769, 5.12, 22.88], [3.717, 1.32, 18.818], [7.082, 9.274, 19.529], [5.264, 8.93, 24.422], [1.758, 5.615, 20.782], [10.522, 6.533, 22.397], [3.518, 2.538, 23.998], [7.016, 2.541, 23.993], [8.765, 1.245, 24.369], [3.49, -0.694, 19.602], [10.515, 2.539, 23.995], [10.518, 9.259, 22.601], [2.78, 7.854, 19.236], [6.962, 0.764, 20.114], [1.736, 3.742, 18.697], [5.268, 1.243, 24.373], [3.603, 4.079, 19.62], [6.598, 7.599, 20.497], [1.767, -0.127, 22.895], [10.314, 1.388, 20.281], [1.598, 2.645, 20.454], [1.767, 6.484, 24.355], [10.272, 6.056, 20.182], [1.767, 3.682, 24.413], [3.743, 2.269, 20.543], [5.565, 6.907, 18.684], [2.488, 5.745, 18.264], [7.017, 4.006, 22.592], [8.77, 6.49, 24.351], [7.012, 1.285, 22.413], [3.519, 4.003, 22.599], [3.689, 6.135, 20.19], [8.768, 5.123, 22.878], [4.594, 9.63, 17.63], [5.268, 3.687, 24.414], [8.526, 2.415, 19.983], [3.517, 7.781, 23.988], [4.732, 8.107, 20.644], [8.828, 8.541, 18.172], [1.763, 1.24, 24.37], [5.586, 5.448, 20.755], [0.717, 1.807, 18.285], [6.221, 0.76, 15.717], [7.019, 6.536, 22.399], [5.731, 2.711, 20.662], [1.947, -0.041, 20.716], [7.699, 9.84, 17.115], [8.863, 0.092, 20.867], [6.434, 1.53, 18.398], [5.27, 6.489, 24.351], [8.604, 5.036, 20.801], [7.107, 3.911, 19.972], [3.517, 9.257, 22.604], [10.511, 4.592, 18.909], [5.034, 0.203, 20.756], [5.267, 5.122, 22.878], [10.21, 9.466, 14.977], [2.555, 7.877, 13.911], [1.265, 7.758, 11.457], [3.516, 8.759, 14.684], [3.76, 3.931, 14.704], [1.987, -0.423, 17.976], [7.681, 6.939, 17.39], [2.652, 8.294, 12.418], [2.877, 2.876, 15.506], [2.83, 4.417, 12.331], [6.399, 6.154, 17.594], [6.714, 4.744, 18.124], [10.844, 0.38, 16.261], [3.137, 6.414, 14.051], [6.193, 8.79, 15.418], [2.201, 3.58, 16.654], [6.336, 8.018, 12.172], [2.454, 7.683, 16.765], [5.051, 1.027, 17.293], [1.95, 7.176, 18.088], [7.095, -0.484, 15.73], [1.742, 2.427, 14.515], [10.091, -0.224, 18.658], [1.093, 7.944, 14.296], [0.733, 0.352, 17.735], [10.992, 7.301, 18.534], [9.851, 8.365, 16.487]]}, "run_times": ["melt and quench of 2 cells with the learned potential PET-MAD, 64 runs (170 atoms): 2,056 to 5,456 s each on 4 vCPUs (AMD EPYC, Intel Xeon).", "r²SCAN relaxation, 127 runs (170 atoms): 117 to 1,226 s each on 16 vCPUs (AMD EPYC, Intel Xeon).", "HSE06 single point, 4 runs (170 atoms): 515 to 1,251 s each on 16 vCPUs (AMD EPYC, Intel Xeon)."]}